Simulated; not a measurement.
{"formula": "C7H6CuIN4", "space_group": "C2", "property": "spin–orbit splittings at the band edges", "method": {"name": "r²SCAN with spin–orbit coupling", "program": "dft", "known_error": "In our tests on 11 semiconductors with no atom heavier than tellurium, r²SCAN's split-off energies were typically 5% under the measured ones (in Carrier and Wei, arXiv:cond-mat/0403409), while its gaps are usually too narrow, and its spin splittings have had only one test against measurement (Sakano et al., arXiv:1205.3005)."}, "notes": ["The bands, and so the gap, were made self-consistent with spin–orbit coupling, with no atom moved.", "Coordinates of k are in the reciprocal axes of the conventional cell.", "The remaining notes are on the crystal's structure and ground state.", "r²SCAN binds monovalent Cu in halides too weakly against divalent Cu and the metal, by 0.3 to 0.5 eV for each Cu atom in our tests against measurement. So it makes the real CuCl, CuBr and CuI unstable, and halides with less Cu too stable.", "r²SCAN+rVV10 puts Cu's and Ag's filled d levels too high, so such a compound's gap is typically 0.6 to 1.1 eV too narrow, and can close."], "caution": "Some of these results are doubtful; see the notes after them.", "structure": {"cell": {"a": 20.887, "b": 6.067, "c": 7.303, "beta": 102.88}, "sites": [["Cu", "2a", 0, 0.003, 0], ["Cu", "2b", 0, 0.0844, 0.5], ["C", "4c", 0.0914, 0.4257, 0.4123], ["C", "4c", 0.0981, 0.3479, 0.1276], ["C", "4c", 0.1641, 0.8518, 0.3756], ["C", "4c", 0.1664, 0.6623, 0.2712], ["C", "4c", 0.2105, 0.013, 0.3671], ["C", "4c", 0.2446, 0.4789, 0.7446], ["C", "4c", 0.2472, 0.2813, 0.8425], ["N", "4c", 0.0542, 0.253, 0.3587], ["N", "4c", 0.0581, 0.2051, 0.1765], ["N", "4c", 0.1203, 0.4902, 0.2714], ["N", "4c", 0.2092, 0.623, 0.1657], ["H", "4c", 0.0978, 0.5074, 0.5465], ["H", "4c", 0.1109, 0.3575, -0.007], ["H", "4c", 0.1268, 0.8747, 0.4561], ["H", "4c", 0.2107, 0.1649, 0.4454], ["H", "4c", 0.2086, 0.6034, 0.7584], ["H", "4c", 0.2133, 0.2481, 0.932], ["I", "4c", 0.0655, 0.8283, 0.7791]], "relaxed_in": "r²SCAN+rVV10", "starting_structure": "a measured one from the Crystallography Open Database"}, "values": {"r²SCAN_gap_without_the_coupling_eV": 1.66, "r²SCAN_gap_with_the_coupling_eV": 1.63, "valence_top_at": "near k = (0.06, 0, −0.06)", "conduction_bottom_at": "zone-boundary point k = (0.5, 0.5, −0.5)", "valence_spin_splitting_meV": 11, "valence_spin_splitting_coefficient_α_eV_Å": 0.12, "conduction_spin_splitting_meV": 0, "conduction_spin_splitting_coefficient_α_eV_Å": "under 0.05"}, "ground_state": {"method": "r²SCAN+rVV10", "program": "dft", "energy_above_hull_meV_per_atom": 243, "magnetic_order": "none"}, "notes_on_the_results": {"notes": ["r²SCAN's gap with the coupling, 1.63 eV, is well under HSE06's with spin–orbit coupling, 2.80, which can make the spin splittings many times too large.", "Without the coupling, neither edge is a threefold level that lies clear of the other bands, so no split-off energy is given.", "Spins at the valence edge: the band's two branches lie 11 meV apart. The edge lies 0.048 Å⁻¹ from Γ, where time reversal makes them meet, and 2.8 meV higher than the band there. Near Γ they part by 2αk, with a linear coefficient α of 0.12 eV Å roughly along [0 0 1] and next to nothing across it. The spins keep mostly to one axis, along [2 0 −1]. Their component along it makes up 100% of their squared length, with each direction of k weighted by its splitting squared. Rashba's pattern makes up 37% of the spins' squared length, with the same weights.", "Spins at the conduction edge: the band's two branches lie within 1 meV of each other. Near the zone-boundary point k = (0.5, 0.5, −0.5) they have no splitting that is linear in k, or one with a coefficient under 0.05 eV Å. The fit gives about 0.012, which is too small to be resolved here."]}, "run_times": {"this_property": ["r²SCAN single point (38 atoms, 24 k-points): 19 s on 4 vCPUs (AMD EPYC).", "r²SCAN single point (38 atoms, 100 k-points): 24 s on 16 vCPUs (AMD EPYC).", "r²SCAN single point with band energies, 2 runs (38 atoms, 24 k-points): 18 s (bands at 41 k-points) and 26 s (bands at 56 k-points) on 16 vCPUs (AMD EPYC).", "r²SCAN+SOC single point with band energies (38 atoms, 24 k-points, with a search for the band edges over many further k-points): 2.3 min on 16 vCPUs (AMD EPYC).", "Together these used 56 vCPU-minutes."]}}